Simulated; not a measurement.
{"formula": "SrCa6O(PO4)4", "space_group": "R-3m", "property": "Seebeck coefficient against doping and temperature", "of": {"carriers": "electrons"}, "method": {"name": "Boltzmann equation at a constant relaxation time, on HSE06's bands with spin–orbit coupling, as our own script fitted them to its levels and r²SCAN's", "program": "The DFT code and BoltzTraP2 26.3.1", "known_error": "In our only tests with gaps over 1 eV in r²SCAN, on three oxides and TiCoSb, whose gaps reach 2.2 eV, it fell short of all 14 measured coefficients, typically by a third. Our checks add no k-points between the lines that a note describes, so a value can occasionally be off by several times what they show, above all where many bands cross near an edge, as in a supercell."}, "notes": ["Each mass is that of one parabolic band with as many electrons and the same conductivity or Seebeck coefficient.", "The values without an axis are for grains of all orientations side by side.", "While one sign of carrier conducts, the coefficient depends on how the relaxation time changes with energy, and not on its length. The second set of values has scattering in proportion to the density of states, which in doped crystals missed measurements by more, nearly always falling short, and sometimes had the wrong sign.", "The highest power factor is sought among the dopings of 10¹⁷ to 10²¹ per cm³ that give the coefficient the carriers' own sign, and leave the Fermi level within 0.5 eV of the gap.", "Doping only moves the Fermi level in the static crystal's bands, which is crude at 10²¹ per cm³. Phonon drag and polarons are left out, and whether the crystal can be so doped or so heated isn't calculated.", "The remaining notes are on the crystal's structure and ground state.", "The gap in r²SCAN is typically 20 to 30% too narrow, by our tests."], "caution": "Some of these results are doubtful; see the notes after them.", "structure": {"cell": {"a": 7.046, "c": 25.005}, "sites": [["Sr", "3a", 0, 0, 0], ["Ca", "18h", 0.1556, 0.8444, 0.4358], ["P", "6c", 0, 0, 0.1323], ["P", "6c", 0, 0, 0.3177], ["O", "3b", 0, 0, 0.5], ["O", "6c", 0, 0, 0.1942], ["O", "6c", 0, 0, 0.3798], ["O", "18h", 0.1191, 0.8809, 0.1133], ["O", "18h", 0.1186, 0.8814, 0.7039]], "relaxed_in": "r²SCAN", "starting_structure": "a guess, made by putting other elements into another crystal's structure, and relaxing or resizing it with learned potentials"}, "values": {"net_doping_per_cm3": [1e+18, 1e+19, 1e+20, 1e+21], "seebeck_coefficient_microvolt_per_K": {"300 K": [-420, -228, -77, null], "600 K": [-511, -315, -137, null], "900 K": [-564, -367, -180, -45]}, "seebeck_coefficient_with_scattering_by_density_of_states_microvolt_per_K": {"300 K": [-373, -184, -49, null], "600 K": [-460, -265, -94, null], "900 K": [-510, -313, -129, 1]}, "seebeck_coefficient_by_axis_microvolt_per_K": {"a": {"300 K": [-420, -228, -78, null], "600 K": [-512, -316, -138, null], "900 K": [-566, -369, -183, -55]}, "c": {"300 K": [-420, -228, -77, null], "600 K": [-510, -314, -135, null], "900 K": [-560, -363, -175, -20]}}, "conductivity_over_relaxation_time_1e18_per_ohm_m_s": {"300 K": [0.048, 0.48, 4.5, null], "600 K": [0.046, 0.46, 4.3, null], "900 K": [0.043, 0.43, 4.1, 27]}, "conductivity_over_relaxation_time_by_axis_1e18_per_ohm_m_s": {"a": {"300 K": [0.048, 0.47, 4.5, null], "600 K": [0.045, 0.45, 4.3, null], "900 K": [0.043, 0.43, 4.1, 29]}, "c": {"300 K": [0.049, 0.49, 4.6, null], "600 K": [0.047, 0.46, 4.4, null], "900 K": [0.043, 0.43, 4.1, 22]}}, "fermi_level_above_the_conduction_band_bottom_eV": {"300 K": [-0.06, 0.01, 0.13, null], "600 K": [-0.18, -0.05, 0.11, null], "900 K": [-0.32, -0.14, 0.08, 0.49]}, "conductivity_mass_in_electron_masses": {"300 K": [0.58, 0.59, 0.62, null], "600 K": [0.62, 0.62, 0.65, null], "900 K": [0.66, 0.66, 0.69, 1.1]}, "seebeck_mass_in_electron_masses": {"300 K": [0.56, 0.57, 0.58, null], "600 K": [0.57, 0.57, 0.58, null], "900 K": [0.58, 0.58, 0.58, 0.51]}, "highest_power_factor_over_relaxation_time_1e10_W_per_m_K2_s": {"300 K": 3.1, "600 K": 8.1, "900 K": 14}, "doping_at_that_power_factor_per_cm3": {"300 K": 4e+19, "600 K": 1e+20, "900 K": 2e+20}, "seebeck_coefficient_at_that_power_factor_microvolt_per_K": {"300 K": -131, "600 K": -140, "900 K": -150}, "gap_of_these_bands_eV": 5.95}, "ground_state": {"method": "r²SCAN", "program": "dft", "energy_above_hull_meV_per_atom": 0, "magnetic_order": "none"}, "notes_on_the_results": {"notes": ["The bands are r²SCAN's, corrected by a fit to HSE06's own levels at 34 k-points. Near the edges the fit misses a point that is left out of it by about 1 meV, on average.", "The bands have a gap of 5.95 eV, against a gap of 4.89 eV in r²SCAN with spin–orbit coupling.", "Within 0.3 eV of their bottom, the conduction bands have minima at Γ (one valley).", "The sums count the calculated bands' states within 1.2 eV of the band edges, with BoltzTraP2's limit on the Fermi function's argument (fd._FD_XMAX) set to 60. For the second set, our script finds the mean squared velocity at each energy in bins of 0.005 meV, on up to eight randomly shifted k-meshes.", "BoltzTraP2 interpolated the bands from 321 k-points that symmetry leaves distinct, and misses further points near the edges by about 1 meV. The crystal's lattice planes lie up to 8.3 Å apart, so each k-point near a band edge was put on a line of 16 across the zone, at right angles to those planes. As a check, the sums were repeated with lines of half as many, and with a Fourier series that is smoother from one line to the next, each time with other random shifts. That changes the given tables of Seebeck coefficients and conductivities by 1% or less, with a coefficient's size taken as at least 86 μV/K and at most 500.", "A null Seebeck coefficient at one doping is where the Fermi level would lie over 0.5 eV beyond the gap, which wasn't calculated."]}, "run_times": {"this_property": ["r²SCAN+SOC single point with band energies, 5 runs (28 atoms, 36 k-points): from 21 s (bands at 4 k-points) to 81 s (bands at 50 k-points) on 16 vCPUs, summing to 4.4 min.", "Gaussian-process model of a hybrid's correction to the bands, 3 runs: 1 s each on 4 vCPUs (AMD EPYC), summing to 3 s.", "HSE06+SOC single point with band energies, 5 runs (28 atoms, 16 k-points, bands at 6 k-points, light settings): 2.0 to 2.5 min each on 32 vCPUs (Intel Xeon), summing to 11 min.", "r²SCAN+SOC single point with band energies, 4 runs (28 atoms, 36 k-points): from 66 s (bands at 68 k-points) to 3.8 min (bands at 69 k-points) on 16 vCPUs (Intel Xeon), summing to 10 min.", "BoltzTraP2, band interpolation and Boltzmann transport, 3 runs (28 atoms, 7 bands): from 11 s (321 irreducible k-points) to 12 s (165 irreducible k-points) on 4 vCPUs (AMD EPYC), summing to 34 s.", "BoltzTraP2, band interpolation and search for valleys (28 atoms, 7 bands, 53 irreducible k-points): 2 s on 4 vCPUs (AMD EPYC).", "Together these used 9.7 vCPU-hours."]}}